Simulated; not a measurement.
{"formula": "Na2MgThTe4", "space_group": "P2/m", "property": "band gap", "method": {"name": "HSE06, without phonons or spin–orbit coupling, but for the values that name the coupling", "program": "dft", "known_error": "In our tests on 150 semiconductors to which it gave 1 to 4 eV, HSE06 missed the measured gap by 0.3 eV on average, and was up to about 1 eV too narrow in ionic ones."}, "notes": ["The change that spin–orbit coupling makes to the gap is from HSE06 made self-consistent with it.", "In our tests on 16 gaps under 4 eV, HSE06 with the coupling was 0.2 eV narrower than measured on average, and it can be 1 eV narrower in an ionic crystal."], "structure": {"cell": {"a": 7.56, "b": 4.442, "c": 7.856, "beta": 109.07}, "sites": [["Na", "1a", 0, 0, 0], ["Na", "1e", 0.5, 0.5, 0], ["Mg", "1f", 0, 0.5, 0.5], ["Th", "1g", 0.5, 0, 0.5], ["Te", "2m", 0.2319, 0, 0.7261], ["Te", "2n", 0.2477, 0.5, 0.2586]], "relaxed_in": "r²SCAN+rVV10", "starting_structure": "a calculated one from the Alexandria database"}, "values": {"band_gap_eV": 1.71, "gap_type": "direct", "valence_top_at": "Γ", "conduction_bottom_at": "Γ", "least_direct_gap_eV": 1.71, "band_gap_with_spin_orbit_eV": 1.5, "least_direct_gap_with_spin_orbit_eV": 1.5}, "ground_state": {"method": "r²SCAN+rVV10", "program": "dft", "energy_above_hull_meV_per_atom": 27, "band_gap_eV": 1.49, "band_gap_with_spin_orbit_eV": 1.31, "magnetic_order": "none"}, "run_times": {"this_property": ["HSE06 single point with band energies, 2 runs (8 atoms, 54 k-points): 11 s (bands at 1 k-point) and 29 s (bands at 8 k-points) on 16 vCPUs.", "HSE06 single point (8 atoms, 18 k-points): 11 s on 16 vCPUs (Intel Xeon).", "HSE06+SOC single point (8 atoms, 18 k-points): 80 s on 16 vCPUs (Intel Xeon).", "Together these used 35 vCPU-minutes."]}}